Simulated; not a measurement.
{"formula": "K4TlY3O8", "space_group": "R-3m", "property": "effective masses", "method": {"name": "r²SCAN without spin–orbit coupling or phonons, as the bare bands' conductivity masses, averaged over each edge's carriers at 300 K", "program": "The DFT code and BoltzTraP2 26.3.1", "known_error": "In our tests against HSE06 with spin–orbit coupling, r²SCAN's mean masses were 8% off for the electrons of 12 semiconductors and 13% off for the holes of nine, which were mostly too light."}, "notes": ["A carrier's mass is the harmonic mean over directions.", "The distance to the next band is the least at one k-point, among the states within 0.1 eV of the edge.", "The calculated cell is nearly 4 copies of a smaller one. That folds the bands, so the next band can be the same one, brought from another wavevector.", "The remaining notes are on the crystal's structure and ground state.", "The gap in r²SCAN is typically 20 to 30% too narrow, by our tests."], "structure": {"cell": {"a": 6.896, "c": 18.605}, "sites": [["K", "3a", 0, 0, 0], ["K", "9e", 0.5, 0, 0], ["Tl", "3b", 0, 0, 0.5], ["Y", "9d", 0.5, 0, 0.5], ["O", "6c", 0, 0, 0.2281], ["O", "18h", 0.1635, 0.8365, 0.1025]], "relaxed_in": "r²SCAN", "starting_structure": "a calculated one from the Alexandria database"}, "values": {"electron_mass_mₑ": 0.42, "electron_masses_by_direction_mₑ": {"in the ab plane": 0.35, "along c": 0.72}, "electron_density_of_states_mass_mₑ": 0.43, "effective_density_of_conduction_states_at_300_K_per_cm3": 7.1e+18, "distance_to_the_next_conduction_band_eV": 2.43, "hole_mass_mₑ": 2.1, "hole_masses_by_direction_mₑ": {"in the ab plane": 1.7, "along c": 4.1}, "hole_density_of_states_mass_mₑ": 4.8, "effective_density_of_valence_states_at_300_K_per_cm3": 2.7e+20, "distance_to_the_next_valence_band_eV": 0.2}, "ground_state": {"method": "r²SCAN", "program": "dft", "energy_above_hull_meV_per_atom": 16, "magnetic_order": "none"}, "run_times": {"this_property": ["r²SCAN single point with band energies, 2 runs (16 atoms, 50 k-points): 7 s (bands at 32 k-points) and 19 s (bands at 22 k-points) on 4 vCPUs.", "r²SCAN single point with band energies, 4 runs (16 atoms, 50 k-points): from 10 s (bands at 196 k-points) to 37 s (bands at 244 k-points) on 16 vCPUs, summing to 83 s.", "BoltzTraP2, band interpolation and Boltzmann transport (16 atoms, 9 bands, 454 irreducible k-points): 22 s on 4 vCPUs (AMD EPYC).", "Together these used 25 vCPU-minutes."]}}